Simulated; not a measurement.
{"formula": "NbOI3", "space_group": "C2", "property": "electric field gradients and quadrupole couplings", "method": {"name": "r²SCAN+rVV10", "program": "dft", "known_error": "In our tests on 74 crystals, 83 quadrupole couplings of various elements lay typically 10% from the measured ones, and within 25% four times in five, though small ones can be far off."}, "notes": ["The gradients are for atoms at rest. Vzz is the tensor's principal value of largest size. A coupling is the size of eQVzz/h, for the isotope's tabulated quadrupole moment Q (Stone, IAEA, INDC(NDS)-0833, 2021). A site's number counts its element's sites in the structure's order.", "Spin–orbit coupling is left out, which can move the gradients at and beside I. In our tests it moved some heavy elements' by next to nothing, and Bi's in Bi₂Se₃ by over half."], "caution": "Some of these results are doubtful; see the notes after them.", "structure": {"cell": {"a": 14.592, "b": 3.929, "c": 12.611, "beta": 120.01}, "sites": [["Nb", "4c", 0.1238, 0, 0.1963], ["O", "4c", 0.1176, 0.5421, 0.1869], ["I", "4c", 0.1048, 0.0567, 0.9548], ["I", "4c", 0.1082, 0.0491, 0.3974], ["I", "4c", 0.1671, 0.5501, 0.7093]], "relaxed_in": "r²SCAN+rVV10", "starting_structure": "a calculated one from the Materials Project"}, "values": {"sites": {"Nb": {"Vzz_1e21_V_per_m2": -22.0, "asymmetry": 0.16, "isotope": "93Nb", "quadrupole_coupling_size_MHz": 170, "highest_NQR_line_MHz": 28.3}, "O": {"Vzz_1e21_V_per_m2": -1.96, "asymmetry": 0.24, "isotope": "17O", "quadrupole_coupling_size_MHz": 1.21, "highest_NQR_line_MHz": 0.36}, "I1": {"Vzz_1e21_V_per_m2": -37.1, "asymmetry": 0.28, "Vzz_axis": "along b", "isotope": "127I", "quadrupole_coupling_size_MHz": 617, "highest_NQR_line_MHz": 183}, "I2": {"Vzz_1e21_V_per_m2": -23.9, "asymmetry": 0.91, "Vzz_axis": "along b", "isotope": "127I", "quadrupole_coupling_size_MHz": 398, "highest_NQR_line_MHz": 107}, "I3": {"Vzz_1e21_V_per_m2": 25.1, "asymmetry": 0.88, "Vzz_axis": "at 14° to its shortest bond (to Nb)", "isotope": "127I", "quadrupole_coupling_size_MHz": 418, "highest_NQR_line_MHz": 113}}}, "ground_state": {"method": "r²SCAN+rVV10", "program": "dft", "energy_above_hull_meV_per_atom": 1, "magnetic_order": "none"}, "notes_on_the_results": {"notes": ["By Löwdin's projections, I1's p orbital along the axis of Vzz holds 1.88 electrons, and the two across it 1.66 each on average; I2's p orbital along the axis of Vzz holds 1.82 electrons, and the two across it 1.66 each on average; I3's p orbital along the axis of Vzz holds 1.59 electrons, and the two across it 1.78 each on average. These counts move charge from anions to cations, so they compare only between sites with like neighbours, and to about 0.03 electron. In our tests such counts followed large changes of a gradient, but not always those of about 10%.", "Where the asymmetry is near 1, Vzz's sign and axis say little.", "The remaining notes are on the crystal's structure and ground state.", "At its size, the gap in r²SCAN+rVV10 is typically 20 to 40% too narrow, by our tests, and can be under half the real one."]}, "run_times": {"this_property": ["r²SCAN+rVV10 single point with electric field gradients (10 atoms, 135 k-points): 14 s on 16 vCPUs (AMD EPYC).", "r²SCAN+rVV10 single point (10 atoms, 135 k-points): 20 s on 16 vCPUs (AMD EPYC).", "Together these used 9.1 vCPU-minutes."]}}